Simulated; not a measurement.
{"fragment": "MoOCl4", "formula": "MoOCl4", "covered_by": "CO*, 6 in the cell, or 5.3 a nm²", "face": "Mo(110)", "about": "Part of a network of reactions for the thermal atomic layer deposition of Mo on itself. The slab was cut from the crystal at rev-vdW-DF2's lattice (a = 3.149 Å), and is 6.7 Å thick, with its lowest 50% of atoms held. In rev-vdW-DF2's tests of this slab with Cl, CO and an adatom, a finer k-mesh than the energies' moved an energy of adsorption by up to 0.03 eV (1.5%), a wider cell (where the site was the same) by 0.02 eV (0.8%), and more held layers by 0.02 eV (0.9%), where the percentages are of those energies' mean size. ", "method": "Plane-wave PAW DFT in our DFT code. rev-vdW-DF2 made the structures and vibrations, from starts that learned potentials proposed, and r²SCAN+rVV10, optB88-vdW and RPBE are single points on those structures. optB88-vdW is close kin to rev-vdW-DF2, so their agreement shows little. RPBE has no dispersion, so it binds large fragments too weakly, to the slab and to each other. A star marks what is adsorbed. Energies are electronic, with no zero-point energy unless they say so. PET-MAD ran with D3 dispersion. The slab is Mo64, with its lowest 32 atoms held, in a cell of 1.12 nm² by 25 Å, with a dipole correction. Its k-mesh is 2×2 shifted for structures and 3×3 for energies, which are extrapolated from a Gaussian smearing of 0.2 eV. Each energy had a search for lower electronic states. rev-vdW-DF2's also tested for a magnet, and the other methods have spin only where it found one. In a bond or a structure the slab's atoms are marked (s) and the layer's (l), and z is from the slab's highest atom under the layer alone. Atoms count as bonded within 1.22 times the sum of their covalent radii plus 0.1 Å, and hollows of different stacking aren't told apart. Wavenumbers are with the slab held still, so by the reduced mass the stretch of a bond to one of its atoms is too low, by up to about half where that atom is much the lighter. The layer is held still too, so the stretch of a heavy atom's bond to one of its light atoms can be several times too low. The layer's copies are spectators, and whatever the equation names is added to them. Every structure has that same count, which stay whole on the slab but are arranged anew, and its energy is taken against the layer alone, as its own search arranged it, which needn't be the lowest way. What is added can squeeze the spectators into the rest of a small cell, which can cost more than on a wide face at this coverage. Only a metal atom that is added, bare or in a complex, may bond to spectators, and not if one of its ligands is their like. Any other bond to one counts as another species, and so as another step. Whether such a layer would form, or last at a process's temperature, isn't tested here.", "the_layer_alone_in_rev-vdW-DF2": {"copies_by_their_bonds": {"C to 3 Mo; O to 2 Mo": 3, "C to 3 Mo; O to 1 Mo": 1, "C to 1 Mo": 1, "C to 2 Mo": 1}}, "known_errors": ["Against 9 binding energies of H, O and small molecules on Ru, Rh and Ir, derived from measurements, the mean absolute error was 0.33 eV (29% of the mean size) in rev-vdW-DF2, 0.49 (43%) in r²SCAN+rVV10, 0.33 (29%) in optB88-vdW and 0.29 (25%) in RPBE. In rev-vdW-DF2, all of them were too strong. RPBE's error is mostly that of NH₃ and two alkanes, which it binds too weakly or not at all. In rev-vdW-DF2, 7 differences between them of over 0.2 eV (0.61 on average) were 25% off, and 100% had the right sign. So rev-vdW-DF2 missed our pass mark (0.2 eV and 25%, with differences under 50% off and 85% right in sign). Trends between faces are barely tested. No measured case had a halogen, a precursor or a large ligand, or was on Mo or a compound.", "In all 26 whole reactions that were checked against tabulated enthalpies (of metal halides, carbonyls and RuO₄), all four methods put the way from the gaseous precursor to the film too far uphill, by a mean 1.6 to 1.9 eV a molecule (47% to 57% of the mean size). Their spread doesn't show this error, and how it's shared among the steps is unknown.", "That check is of clean faces. Among spectators only two values were checked, water's binding among O on Ru and CO's barrier to burning among O on Rh (with 0.44 of a layer, against the measured 0.5), and the mean absolute error was 0.18 eV (20% of the mean size) in rev-vdW-DF2, 0.33 (37%) in r²SCAN+rVV10, 0.18 (21%) in optB88-vdW and 0.27 (30%) in RPBE. These are too few for a pass.", "A lower arrangement may exist. A fragment that is no step's reactant has seldom had such a start.", "Of 161 random states and tops on covered faces, a search twice as long from another seed found one lower by over 0.1 eV for 29 (18%), by 1.12 eV at most, and only a higher one for 25. It found one for 1 of the 2 that had none.", "In 14 random cases with no spin in the narrower cells, VASP's r²SCAN+rVV10 gave the saddles' heights over their two ends within 0.008 eV of this program's on average (1.0% of their mean size), and 0.04 eV at worst."], "search": "The learned potential PET-MAD relaxed 56 starts, and then 48 changes to the lowest. The starts brought the free molecule down onto the layer or into a hole in it, or took its poses from the clean face, so a lower form may lie behind a barrier. One more had DFT's state on the clean face, held while the spectators settled. Some were set aside, as it broke up (16 starts). Another learned potential relaxed the lowest again. DFT relaxed 6 of the proposed structures.", "reaction": "MoOCl4(g) → MoOCl4*", "its_energy_eV": {"covered": {"rev-vdW-DF2": -5.1, "r²SCAN+rVV10": -5.49, "optB88-vdW": -5.17, "RPBE": -3.01, "range": "2.48 eV, 53% of their mean size (0.39 eV without RPBE)", "signs": "agree"}, "clean": {"rev-vdW-DF2": -6.07, "r²SCAN+rVV10": -6.79, "optB88-vdW": -5.98, "RPBE": -3.88}}, "rise_from_the_clean_face_eV": {"rev-vdW-DF2": 0.97, "r²SCAN+rVV10": 1.3, "optB88-vdW": 0.81, "RPBE": 0.88, "range": "0.49 eV, 49% of their mean size (0.49 eV without RPBE)", "signs": "agree"}, "in_rev-vdW-DF2": {"bonded": "Mo to 4 Mo; Cl to 3 Mo (×2); Cl to 2 Mo; O to 3 Mo", "bonded_on_the_clean_face": "Mo to 4 Mo; Cl to 3 Mo (×2); Cl to 2 Mo; O to 3 Mo", "bonds_to_the_slab_Å": {"Mo1–Mo(s)": [2.54, 2.62, 2.8, 3.04], "Cl2–Mo(s)": [2.58, 2.74, 2.74], "Cl3–Mo(s)": [2.58, 2.65], "Cl4–Mo(s)": [2.61, 2.68, 2.69], "O6–Mo(s)": [2.11, 2.11, 2.12]}, "own_bonds_Å": {"Mo1–Cl2": 2.51, "Mo1–Cl3": 2.5, "Mo1–Cl4": 2.51, "Mo1–Cl5": 2.34, "Mo1–O6": 2.12}, "bader_charge_e": -2.01, "bader_charges_e": {"Mo1": 1.12, "Cl2": -0.52, "Cl3": -0.5, "Cl4": -0.54, "Cl5": -0.5, "O6": -1.07}, "work_function_eV": {"the_layer_alone": 5.74, "with_it": 6.25}, "wavenumbers_cm-1": "48 64 79 105 117 134 153 175 186 209 224 232 243 271 355 358 423 470", "to_the_nearest_spectators_Å": ["Cl4–O(l) 3.02", "Cl3–C(l) 3.16", "Cl3–C(l) 3.28"], "structure_Å": "Mo1 0.00 0.00 1.86; Cl2 2.44 0.59 2.02; Cl3 -2.34 -0.83 2.13; Cl4 -0.53 2.45 1.99; Cl5 0.15 -0.29 4.18; O6 0.30 -2.00 1.23; Mo(s) 1.75 -1.10 -0.02; Mo(s) 0.93 1.51 -0.06; Mo(s) -1.04 -1.13 -0.16; Mo(s) -1.78 1.50 -0.09; Mo(s) 3.58 1.44 -0.13; Mo(s) -3.64 -1.08 -0.09; Mo(s) 0.00 4.02 -0.11; Mo(s) 0.00 -3.63 -0.07; O(l) -2.43 4.79 2.15; C(l) -5.21 0.28 1.42; C(l) -2.34 -4.10 1.80"}, "doubts": ["Some of these results are doubtful; see the notes after them."], "notes_on_the_results": {"doubts": ["MoOCl4* has a pose 0.28 eV lower in rev-vdW-DF2 that counts as broken, though its Mo–Cl distance is only 3.26 Å, so its energy depends on where a bond is taken to end.", "In rev-vdW-DF2 4 of 6 starts of MoOCl4* didn't stay as they were. The lowest of those became MoOCl3* + Cl*, 0.41 eV below the given state, which may be short-lived.", "On PET-MAD 16 of 56 starts of MoOCl4* broke up, so it may split where it reaches the slab, as most of those starts put it in a ready hole in the layer. Its state is only the lowest that stayed whole.", "In rev-vdW-DF2 2 of 4 starts of MoOCl4* on the clean face didn't stay as they were. The lowest of those became MoOCl2* + 2 Cl*, 1.17 eV below the given state, which may be short-lived.", "On PET-MAD 63 of 64 starts of MoOCl4* on the clean face broke up, so it may split as it lands. Its state is only the lowest that stayed whole."]}, "run_times": ["a search for a fragment's layers with the learned potential PET-MAD (104 atoms): 2,762 s on 16 vCPUs (AMD EPYC).", "anneals by molecular dynamics, and relaxations with a learned potential, and not DFT (76 atoms): 126 s on one shared H100.", "relaxations with a learned potential, and not DFT, 2 runs (76 to 82 atoms): 2 s each on one shared H100.", "rev-vdW-DF2 relaxation of a slab in our DFT code, 10 runs (76 to 82 atoms): 74 to 485 s each on 16 vCPUs (AMD EPYC).", "rev-vdW-DF2 single point on a slab in our DFT code, with a search for lower electronic states, 8 runs (76 to 82 atoms): 33 to 811 s each on 16 vCPUs (AMD EPYC, Intel Xeon).", "a search for a fragment's poses with the learned potential PET-MAD (70 atoms): 375 s on 16 vCPUs (AMD EPYC).", "a search for a fragment's poses among spectators with the learned potential PET-MAD (82 atoms): 1,175 s on 16 vCPUs (Intel Xeon).", "a search for spectators' places around a held fragment with the learned potential PET-MAD (82 atoms): 96 s on 16 vCPUs (Intel Xeon).", "r²SCAN+rVV10 single point on a slab in our DFT code, with a search for lower electronic states, 4 runs (76 to 82 atoms): 171 to 1,916 s each on 16 vCPUs (AMD EPYC, Intel Xeon).", "optB88-vdW single point on a slab in our DFT code, with a search for lower electronic states, 4 runs (76 to 82 atoms): 64 to 584 s each on 16 vCPUs (AMD EPYC, Intel Xeon).", "RPBE single point on a slab in our DFT code, with a search for lower electronic states, 4 runs (76 to 82 atoms): 40 to 613 s each on 16 vCPUs (AMD EPYC, Intel Xeon).", "rev-vdW-DF2 force constants of an adsorbate by finite differences in our DFT code (82 atoms): 418 s on 16 vCPUs (AMD EPYC).", "rev-vdW-DF2 relaxation with a molecule's height held in our DFT code, with the learned potential PET-MAD choosing the steps (82 atoms): 877 s on 16 vCPUs (Intel Xeon)."]}